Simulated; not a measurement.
{"material": "amorphous SiO₂/largely crystalline HfO₂ with an oxide layer of 50% Ba and 50% Ga", "family": "dipole layers between amorphous silica and largely crystalline hafnia", "design": {"dopant": "Ga", "codopant": "Ba", "share": 50}, "added_cations_1e14_per_cm2": {"Ba": 3.63, "Ga": 3.63}, "method": "Learned potentials made this structure. NEP89 quenched the two films, and PET-MAD relaxed them, and then, with every mass set to 25 u, melted the middle of the stack at 5000 K, held it at 3200 K for 4.5 ps, cooled it to 1400 K in 9 ps and then to 100 K, and relaxed it. r²SCAN at 500 eV (PAW, Γ point, dipole correction) then relaxed it for up to 12 steps, towards 0.12 eV/Å. Atoms tagged 0 stayed where the potentials put them, and those tagged 2 moved as one body. The undoped stacks' and crystalline oxides' values were calculated beforehand in the DFT code, with the same PAW files. A threshold shift is the vacuum step of a blank, which is the same stack with a layer of HfO₂, less this stack's.", "check_against_measurements": "This method missed its check: for six elements, differences between mean shifts were 0.32 V off, where 0.25 was allowed and predicting no change gives 0.44. That supports a large change's direction, and not its size. The other quantities are unchecked. No measured shift was compared for Ba. No measured shift was compared for Ga.", "limits": "There is no silicon channel, gate metal or fixed charge, and the layer was put at the interface by hand. The potentials have no explicit long-range electrostatics. PET-MAD's energies favour large dipoles more than r²SCAN's do, so it probably exaggerates differences between layers. The slab's free faces can set its gap. The melt's height is fixed by an assumed volume for each oxide, which the added thickness mostly repeats.", "note": "This is one small glass. Its step scatters from glass to glass by 0.6 to 1.2 V, depending on the layer, so only the mean of many is a prediction. A state's shares are as the DFT code divides it among the atoms, and another division would give other shares.", "zero_of_the_shifts": "The blank only adds HfO₂ to HfO₂, which should shift nothing, yet its vacuum step lies 0.26 ± 0.05 V from that of the stack with no layer, for an unknown cause. So the zero of these shifts is unsure by about that much, and those from the blank were mostly more negative than the measured ones.", "threshold_shift_of_all_cells_V": {"mean": -0.695, "standard_error": 0.082, "cells": 128, "mean_from_the_stack_with_no_layer": -0.43}, "r2SCAN": {"vacuum_step_hafnia_less_silica_eV": -1.274, "slab_gap_eV": 4.268, "highest_filled_state_shares": {"O": 0.95, "Si": 0.0, "Hf": 0.05, "Ga": 0.0, "Ba": 0.0}, "lowest_empty_state_shares": {"O": 0.6, "Si": 0.05, "Hf": 0.07, "Ga": 0.16, "Ba": 0.12}, "threshold_shift_V": -0.67, "largest_force_left_eV_per_angstrom": 0.1, "dopants": {"Ba": {"effective_coordination_number": 6.04, "oxygen_bond_angstrom": 2.786, "share_of_its_oxygens_on_Si": 0.54, "share_of_its_oxygens_on_Hf": 0.5}, "Ga": {"effective_coordination_number": 4.03, "oxygen_bond_angstrom": 1.872, "share_of_its_oxygens_on_Si": 0.73, "share_of_its_oxygens_on_Hf": 0.27}}, "Si_O_Si_bridges": 41, "oxygens_on_one_Si": 14, "O_O_bonds": 0}, "structure_from_the_learned_potentials": {"cell_angstrom": [10.5, 10.5, 29.0], "elements": "O O O O O Si Si O Si Si Si Si O O O O O O Si O O O Si O Si Si O Si Si O O O O O O Si O O O O Si O O O O Si Si Si O O O Si Si Si O O O O O O O Si O O O Si O O Si Si O O Hf Hf O Hf Hf O Hf O O O O O Hf O O O O Hf O O Hf Hf Hf Hf Hf O Hf O O Hf Hf O O O O O O O O Hf O O Hf O Hf O O O O O Hf O O Hf O O O O O Hf O O O O Hf O Hf O O O Hf O Ga O Ga O O O O Ba O O O Ga O Ba Ba Ga O Ba", "tags": "111000101010110100111100010011000101110011101011010100111101110001110000212121122211121111122121111122212111222222222221211111122122211121121222111111111111111111", "positions_angstrom": [[6.44, 0.258, 13.1], [1.396, 7.805, 9.768], [5.691, 7.568, 12.428], [3.056, 2.138, 5.269], [9.836, 2.84, 7.562], [6.588, 8.017, 8.519], [9.667, 8.022, 11.348], [6.633, 6.939, 7.315], [2.895, 8.235, 9.363], [5.746, 5.693, 6.827], [4.961, 2.584, 11.211], [9.728, 3.36, 6.008], [7.709, 0.325, 10.257], [0.778, 10.179, 14.512], [7.892, 8.933, 8.364], [0.731, 0.577, 12.023], [4.562, 0.267, 6.437], [6.863, 2.815, 7.502], [6.859, 6.945, 11.497], [1.045, 3.2, 11.795], [7.83, 3.99, 14.001], [6.557, 7.266, 9.953], [1.737, 2.535, 6.103], [1.404, 1.349, 7.179], [3.181, 6.99, 6.682], [0.9, 6.265, 9.936], [0.522, 5.616, 8.511], [4.098, 9.515, 7.303], [4.832, 0.428, 12.94], [3.28, 7.118, 13.358], [2.936, 9.624, 8.455], [5.341, 8.984, 8.192], [10.031, 4.957, 6.133], [9.656, 9.155, 10.215], [1.696, 6.51, 6.281], [0.167, 1.927, 11.284], [3.726, 8.194, 10.768], [2.406, 4.668, 13.379], [3.284, 7.019, 8.317], [5.412, 4.876, 8.188], [4.124, 8.033, 12.344], [0.464, 1.742, 9.694], [7.05, 5.392, 11.855], [1.871, 3.975, 6.871], [4.511, 1.059, 11.475], [6.883, 3.196, 5.907], [2.33, 4.201, 11.85], [0.037, 10.066, 13.079], [3.531, 8.483, 6.18], [3.708, 3.579, 11.313], [0.426, 2.668, 5.147], [1.952, 3.821, 16.14], [5.512, 3.273, 8.302], [0.095, 1.511, 8.135], [10.071, 6.508, 10.872], [8.191, 7.752, 12.026], [1.947, 5.402, 10.801], [0.159, 8.489, 12.566], [6.562, 4.777, 5.778], [4.101, 1.332, 14.024], [9.149, 2.184, 11.748], [8.666, 10.041, 9.234], [9.449, 0.382, 8.037], [4.343, 6.039, 6.102], [8.344, 2.953, 5.3], [6.603, 4.282, 13.013], [5.593, 2.706, 9.76], [4.085, 9.478, 13.083], [0.892, 5.282, 6.973], [4.426, 1.811, 6.06], [4.299, 2.592, 7.483], [5.72, 2.302, 5.212], [7.318, 1.952, 23.423], [10.479, 3.436, 19.166], [2.065, 0.809, 23.842], [0.238, 8.075, 19.695], [3.817, 1.959, 23.422], [4.841, 6.515, 15.723], [9.269, 0.389, 18.507], [2.062, 6.062, 23.85], [0.314, 3.212, 21.844], [9.065, 8.502, 23.792], [3.495, 7.19, 17.901], [0.362, 6.565, 18.138], [3.976, 3.405, 19.712], [5.569, 0.809, 23.846], [4.068, 4.733, 18.23], [9.498, 0.886, 16.541], [3.804, 9.658, 18.168], [7.305, 3.701, 19.671], [9.098, 4.537, 20.213], [0.312, 5.738, 22.035], [3.812, 7.212, 23.42], [2.054, 0.278, 18.546], [9.065, 9.87, 22.313], [5.4, 6.244, 17.613], [7.226, 8.417, 19.531], [5.57, 4.518, 20.318], [8.857, 6.105, 17.577], [5.526, 7.222, 19.534], [9.062, 6.06, 23.853], [0.314, 1.955, 23.423], [5.566, 9.874, 22.317], [5.509, 9.699, 20.172], [5.564, 6.065, 23.849], [2.09, 9.626, 20.198], [7.306, 10.149, 18.295], [2.051, 4.327, 20.065], [7.317, 0.487, 22.025], [5.564, 3.251, 23.797], [9.065, 3.247, 23.805], [2.064, 9.876, 22.314], [2.061, 8.504, 23.786], [0.314, 8.464, 21.833], [7.315, 7.21, 23.422], [0.314, 0.491, 22.027], [9.064, 4.62, 22.33], [7.324, 3.21, 21.844], [5.561, 8.505, 23.792], [3.45, 3.273, 15.934], [3.815, 8.464, 21.834], [9.491, 4.18, 17.582], [2.194, 5.72, 18.391], [2.067, 7.078, 19.971], [0.526, 1.492, 19.029], [5.379, 0.505, 18.524], [8.865, 7.224, 19.442], [7.319, 8.459, 21.836], [3.814, 5.737, 22.037], [3.498, 1.581, 19.048], [3.818, 0.49, 22.03], [5.564, 4.625, 22.327], [2.066, 3.25, 23.797], [5.878, 2.319, 19.158], [6.996, 4.872, 17.966], [8.62, 2.194, 19.114], [0.313, 7.212, 23.419], [9.03, 6.622, 15.72], [3.774, 8.27, 19.712], [9.063, 0.804, 23.843], [9.12, 9.632, 20.153], [7.316, 5.736, 22.036], [2.062, 4.623, 22.326], [3.816, 3.212, 21.84], [7.894, 0.826, 12.028], [7.095, 7.503, 17.548], [3.798, 5.551, 14.377], [0.822, 2.948, 15.306], [2.247, 0.678, 16.487], [0.394, 9.454, 18.177], [1.533, 3.771, 17.734], [10.161, 5.098, 13.856], [5.272, 4.715, 13.75], [6.223, 2.902, 12.191], [5.379, 0.961, 16.578], [3.842, 1.528, 15.77], [8.956, 10.329, 13.252], [7.511, 2.7, 16.12], [7.416, 8.498, 14.9], [0.59, 1.123, 15.658], [2.092, 5.453, 15.915], [2.582, 8.356, 15.629]]}, "structure_after_r2SCAN": {"cell_angstrom": [10.5, 10.5, 29.0], "elements": "O O O O O Si Si O Si Si Si Si O O O O O O Si O O O Si O Si Si O Si Si O O O O O O Si O O O O Si O O O O Si Si Si O O O Si Si Si O O O O O O O Si O O O Si O O Si Si O O Hf Hf O Hf Hf O Hf O O O O O Hf O O O O Hf O O Hf Hf Hf Hf Hf O Hf O O Hf Hf O O O O O O O O Hf O O Hf O Hf O O O O O Hf O O Hf O O O O O Hf O O O O Hf O Hf O O O Hf O Ga O Ga O O O O Ba O O O Ga O Ba Ba Ga O Ba", "tags": "111000101010110100111100010011000101110011101011010100111101110001110000212121122211121111122121111122212111222222222221211111122122211121121222111111111111111111", "positions_angstrom": [[6.318, 0.394, 13.034], [1.376, 7.851, 9.733], [5.687, 7.701, 12.417], [3.056, 2.138, 5.269], [9.836, 2.84, 7.562], [6.588, 8.017, 8.519], [9.643, 8.098, 11.357], [6.633, 6.939, 7.315], [2.886, 8.246, 9.345], [5.746, 5.693, 6.827], [4.892, 2.643, 11.177], [9.728, 3.36, 6.008], [7.619, 0.351, 10.194], [0.574, 10.439, 14.499], [7.892, 8.933, 8.364], [0.655, 0.663, 11.99], [4.562, 0.267, 6.437], [6.863, 2.815, 7.502], [6.819, 7.015, 11.491], [0.992, 3.277, 11.763], [7.925, 4.098, 13.794], [6.529, 7.301, 9.949], [1.737, 2.535, 6.103], [1.404, 1.349, 7.179], [3.181, 6.99, 6.682], [0.876, 6.318, 9.915], [0.522, 5.616, 8.511], [4.098, 9.515, 7.303], [4.708, 0.537, 12.878], [3.256, 7.169, 13.259], [2.936, 9.624, 8.455], [5.341, 8.984, 8.192], [10.031, 4.957, 6.133], [9.621, 9.231, 10.235], [1.696, 6.51, 6.281], [0.114, 2.01, 11.237], [3.737, 8.248, 10.726], [2.384, 4.778, 13.325], [3.284, 7.019, 8.317], [5.412, 4.876, 8.188], [4.106, 8.111, 12.301], [0.486, 1.784, 9.672], [6.893, 5.445, 11.763], [1.871, 3.975, 6.871], [4.409, 1.121, 11.392], [6.883, 3.196, 5.907], [2.277, 4.269, 11.82], [-0.087, 10.198, 13.048], [3.531, 8.483, 6.18], [3.67, 3.665, 11.277], [0.426, 2.668, 5.147], [1.689, 4.246, 16.003], [5.512, 3.273, 8.302], [0.095, 1.511, 8.135], [10.063, 6.592, 10.866], [8.178, 7.759, 12.025], [1.928, 5.467, 10.767], [0.104, 8.598, 12.596], [6.562, 4.777, 5.778], [3.893, 1.45, 13.895], [9.074, 2.254, 11.611], [8.627, 10.073, 9.219], [9.449, 0.382, 8.037], [4.343, 6.039, 6.102], [8.344, 2.953, 5.3], [6.597, 4.34, 12.946], [5.596, 2.737, 9.764], [4.023, 9.558, 13.05], [0.892, 5.282, 6.973], [4.426, 1.811, 6.06], [4.299, 2.592, 7.483], [5.72, 2.302, 5.212], [7.07, 2.497, 23.211], [10.293, 3.902, 19.048], [1.817, 1.353, 23.631], [0.024, 8.605, 19.492], [3.569, 2.504, 23.211], [4.678, 6.73, 15.598], [9.036, 0.892, 18.307], [1.814, 6.607, 23.639], [0.066, 3.757, 21.632], [8.817, 9.047, 23.58], [3.294, 7.646, 17.703], [0.142, 7.12, 17.949], [3.734, 3.885, 19.52], [5.321, 1.353, 23.634], [3.824, 5.186, 18.026], [9.276, 1.366, 16.35], [3.573, 10.148, 17.943], [7.068, 4.167, 19.525], [8.857, 5.044, 20.01], [0.064, 6.282, 21.824], [3.564, 7.757, 23.209], [1.82, 0.779, 18.324], [8.817, 10.415, 22.102], [5.206, 6.663, 17.509], [6.998, 8.936, 19.324], [5.321, 5.045, 20.102], [8.668, 6.563, 17.445], [5.299, 7.74, 19.37], [8.814, 6.605, 23.642], [0.066, 2.5, 23.212], [5.318, 10.418, 22.106], [5.266, 10.22, 19.971], [5.316, 6.609, 23.638], [1.852, 10.134, 19.985], [7.063, 10.661, 18.088], [1.789, 4.853, 19.879], [7.069, 1.032, 21.814], [5.316, 3.795, 23.586], [8.817, 3.792, 23.594], [1.816, 10.421, 22.102], [1.813, 9.048, 23.574], [0.066, 9.008, 21.622], [7.067, 7.754, 23.211], [0.066, 1.035, 21.816], [8.816, 5.164, 22.119], [7.076, 3.755, 21.633], [5.313, 9.049, 23.58], [3.226, 3.819, 15.626], [3.567, 9.009, 21.622], [9.388, 4.686, 17.434], [1.942, 6.201, 18.172], [1.846, 7.584, 19.758], [0.285, 1.956, 18.892], [5.128, 1.017, 18.336], [8.643, 7.75, 19.277], [7.071, 9.004, 21.624], [3.566, 6.281, 21.826], [3.262, 2.051, 18.892], [3.57, 1.035, 21.818], [5.316, 5.169, 22.116], [1.818, 3.794, 23.586], [5.619, 2.809, 19.038], [6.824, 5.33, 17.808], [8.385, 2.704, 18.899], [0.065, 7.756, 23.208], [8.802, 6.96, 15.556], [3.536, 8.773, 19.504], [8.815, 1.348, 23.632], [8.876, 10.16, 19.95], [7.068, 6.281, 21.825], [1.814, 5.168, 22.115], [3.568, 3.757, 21.629], [7.781, 0.947, 11.932], [6.876, 7.967, 17.378], [3.808, 5.598, 14.313], [0.592, 3.361, 15.153], [2.048, 1.246, 16.303], [0.161, 9.968, 17.967], [1.401, 4.115, 17.61], [10.072, 5.483, 13.762], [5.367, 4.739, 13.881], [6.145, 2.952, 12.178], [5.162, 1.599, 16.433], [3.636, 2.039, 15.556], [8.822, 10.408, 13.115], [7.34, 3.228, 16.049], [7.226, 8.808, 14.758], [0.369, 1.525, 15.474], [1.706, 5.881, 15.843], [2.476, 8.639, 15.391]]}, "run_times": ["melt and quench of 2 cells with the learned potential PET-MAD, 64 runs (162 atoms): 2,363 to 5,085 s each on 4 vCPUs (AMD EPYC, Intel Xeon).", "r²SCAN relaxation, 128 runs (162 atoms): 105 to 721 s each on 16 vCPUs (AMD EPYC, Intel Xeon).", "HSE06 single point, 4 runs (162 atoms): 420 to 1,134 s each on 16 vCPUs (AMD EPYC, Intel Xeon)."]}